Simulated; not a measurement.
{"formula": "Bi4SnTe7", "space_group": "P-3m1", "property": "refractive index and optical absorption", "method": {"name": "r²SCAN+rVV10 by independent particles, moved to HSE06's gap, without excitons, local fields, phonons or spin–orbit coupling", "program": "dft", "known_error": "In our test on PbTe, whose gap spin–orbit coupling nearly closes, this method falsely made it a solar cell of 28% efficiency."}, "notes": ["Local fields would lower the index and the absorption most for light polarised perpendicular to its layers. In our tests on four layered semiconductors, that index less the one within the layers was 0.2 to 0.6 too high, so a large birefringence may be half the real one, and a small one many times too small or of the wrong sign. If p, d or f levels of Bi and Te form a band edge, spin–orbit coupling mixes them, which can brighten a weak or forbidden transition, though not one that parity forbids.", "The onsets share the error of HSE06's gap. In our tests on 56 compounds of Tl, Pb or Bi, HSE06 without spin–orbit coupling missed the measured gap by 0.5 eV on average, and was usually too wide.", "The remaining notes are on the crystal's structure and ground state.", "Without spin–orbit coupling, the gap in r²SCAN+rVV10 of a compound of Pb, Bi or Po can be far wider than the real one, as it is in PbTe and Bi₂Te₃.", "With spin–orbit coupling a gap in r²SCAN+rVV10 is usually too narrow, so it needn't be nearer the real one than the gap without."], "caution": "Some of these results are doubtful; see the notes after them.", "structure": {"cell": {"a": 4.407, "c": 24.574}, "sites": [["Bi", "2d", "1/3", "2/3", 0.159], ["Bi", "2d", "1/3", "2/3", 0.4172], ["Sn", "1a", 0, 0, 0], ["Te", "1b", 0, 0, 0.5], ["Te", "2c", 0, 0, 0.2281], ["Te", "2d", "1/3", "2/3", 0.6523], ["Te", "2d", "1/3", "2/3", 0.9246]], "relaxed_in": "r²SCAN+rVV10", "starting_structure": "a calculated one from the Materials Project"}, "values": {"refractive_index_at_long_wavelengths": 5.27, "electronic_permittivity": 27.7, "refractive_index_at_589_nm": 6.56, "refractive_index_at_589_nm_by_polarisation": {"across c": 6.35, "along c": 6.97}, "birefringence_at_long_wavelengths": 0.247, "birefringence_at_589_nm": 0.619, "abbe_number": null, "onset_of_direct_absorption_at_1_per_μm_eV": 1.01, "onset_above_band_gap_eV": 0.2, "onset_of_direct_absorption_at_10_per_μm_eV": 1.24, "direct_absorption_at_589_nm_per_μm": 100, "efficiency_of_an_ideal_solar_cell_0.5_μm_thick_by_direct_absorption_percent": 23.8}, "ground_state": {"method": "r²SCAN+rVV10", "program": "dft", "energy_above_hull_meV_per_atom": 1, "magnetic_order": "none"}, "notes_on_the_results": {"notes": ["Spin–orbit coupling takes much of HSE06's gap, so this spectrum, which lacks it, may be far from the real one.", "Every transition is moved up by 0.15 eV, which makes the least direct gap 0.81 eV, as in HSE06. That is also its band gap.", "The transition across r²SCAN+rVV10's least direct gap, at A, is weak: its Kane energy 2|p|²/m is 0.50 eV, as a mean over polarisations (0.00 across c and 1.5 along c). The first transition at that point whose mean Kane energy is 1 eV or more lies 0.29 eV higher.", "The polarisations' onsets lie close together: their spread, from where one reaches 1 per μm to where all do, is 0.03 eV.", "Up to 8 eV, the mean ε₂, smoothed, has peaks of 59 at 2.1 eV and 5.7 at 7.3 eV.", "Light of 589 nm lies above the direct gap, so the index there is the real part of a complex one, which we haven't tested and which can change fast with the wavelength. The mean index doesn't rise from 656 nm to 486, where it is 6.87 and 4.16, so it has no Abbe number.", "Sunlight (AM1.5G) offers 53.7 mA/cm² above the band gap of 0.81 eV, of which a film 500 nm thick on a mirror, with no reflection at its front, absorbs 49.1. With only the radiative loss of a perfect absorber with that gap, a film's efficiency would be 23.8%.", "Spin–orbit coupling, which is left out, leaves little or no band gap, and may move the onsets too. A solar cell's efficiency could be far from this one."]}, "run_times": {"this_property": ["HSE06 single point with band energies (12 atoms, 36 k-points, bands at 5 k-points): 52 s on 16 vCPUs (Intel Xeon).", "r²SCAN+rVV10 single point with independent-particle optics, 2 runs (12 atoms, 144 k-points): 46 s (1 k-point for the optics, 21 empty bands) and 9.6 min (71 empty bands) on 4 vCPUs (AMD EPYC).", "Together these used 55 vCPU-minutes."]}}